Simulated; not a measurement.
{"formula": "Cs2K3TlBr6", "space_group": "C2/m", "property": "Bader charges", "method": {"name": "r²SCAN+rVV10, with Bader's analysis of the density", "program": "our DFT code", "known_error": "In our tests on over 100 crystals, our DFT code's and VASP's mean charges of an element differed by 0.01 e in the median, and by about 0.3 e at most, in perchlorates, where our DFT code's match a calculation with all the electrons."}, "notes": ["A Bader charge is not an oxidation state: in a salt it's usually smaller, and in an alloy it also counts how the atoms share the space.", "Our own script averages the atoms' charges, and gives any maximum of the density on a bond between two like atoms of a non-metal or metalloid to those atoms.", "The values leave out spin–orbit coupling.", "The remaining notes are on the crystal's structure and ground state.", "Without spin–orbit coupling, the gap in r²SCAN+rVV10 of a halide of Tl or Pb is typically about 10% too narrow.", "With spin–orbit coupling a gap in r²SCAN+rVV10 is usually too narrow, so it needn't be nearer the real one than the gap without."], "structure": {"cell": {"a": 20.991, "b": 4.751, "c": 9.673, "beta": 104.55}, "sites": [["Cs", "4i", 0.3346, 0, 0.1688], ["K", "2a", 0, 0, 0], ["K", "4i", 0.3328, 0, 0.6635], ["Tl", "2c", 0, 0, 0.5], ["Br", "4i", 0.1599, 0, 0.1011], ["Br", "4i", 0.1668, 0, 0.5639], ["Br", "4i", 0.4931, 0, 0.7474]], "relaxed_in": "r²SCAN+rVV10", "starting_structure": "a calculated one from the Alexandria database"}, "values": {"mean_charges_e": {"Cs": 0.82, "K": 0.84, "Tl": 0.68, "Br": -0.81}, "mean_basin_volumes_Å3": {"Cs": 39.3, "K": 22.4, "Tl": 35.5, "Br": 46.7}}, "ground_state": {"method": "r²SCAN+rVV10", "program": "our DFT code", "energy_above_hull_meV_per_atom": 32, "magnetic_order": "none"}, "run_times": {"this_property": ["Our DFT code, r²SCAN+rVV10 single point with Bader charges (12 atoms, 96 k-points): 14 s on 16 vCPUs (Intel Xeon)."]}}